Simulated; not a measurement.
{"formula": "La5Ag4Au", "space_group": "P4/mmm", "property": "electric field gradients and quadrupole couplings", "method": {"name": "r²SCAN", "program": "dft", "known_error": "These runs use's own PAW data, which differ from the ground state's."}, "notes": ["The gradients are for atoms at rest. Vzz is the tensor's principal value of largest size. A coupling is the size of eQVzz/h, for the isotope's tabulated quadrupole moment Q (Stone, IAEA, INDC(NDS)-0833, 2021). A site's number counts its element's sites in the structure's order.", "Spin–orbit coupling is left out, which can move the gradients at and beside Au. In our tests it moved some heavy elements' by next to nothing, and Bi's in Bi₂Se₃ by over half."], "values": {"sites": {"La1": {"Vzz_1e21_V_per_m2": -0.77, "asymmetry": 0.0, "isotope": "139La", "quadrupole_coupling_size_MHz": 3.82, "highest_NQR_line_MHz": 0.82}, "La2": {"Vzz_1e21_V_per_m2": -1.22, "asymmetry": 0.0, "isotope": "139La", "quadrupole_coupling_size_MHz": 6.06, "highest_NQR_line_MHz": 1.3}, "La3": {"Vzz_1e21_V_per_m2": 0.64, "asymmetry": 0.0, "isotope": "139La", "quadrupole_coupling_size_MHz": 3.18, "highest_NQR_line_MHz": 0.682}, "Ag1": {"Vzz_1e21_V_per_m2": null}, "Ag2": {"Vzz_1e21_V_per_m2": 0.76, "asymmetry": 0.0}, "Au": {"Vzz_1e21_V_per_m2": -3.13, "asymmetry": 0.0, "Vzz_axis": "along c", "isotope": "197Au", "quadrupole_coupling_size_MHz": 41.3, "highest_NQR_line_MHz": 20.7}}}, "structure": {"cell": {"a": 3.799, "c": 19.13}, "sites": [["La", "1a", 0, 0, 0], ["La", "2g", 0, 0, 0.2014], ["La", "2g", 0, 0, 0.404], ["Ag", "2h", 0.5, 0.5, 0.1006], ["Ag", "2h", 0.5, 0.5, 0.3], ["Au", "1d", 0.5, 0.5, 0.5]], "relaxed_in": "r²SCAN", "starting_structure": "a calculated one from the Alexandria database"}, "ground_state": {"method": "r²SCAN", "program": "dft", "energy_above_hull_meV_per_atom": 19, "magnetic_order": "none"}, "notes_on_the_results": {"notes": ["In 10²¹ V/m², Vzz comes out as −0.18 (asymmetry 0.00) at Ag1. That isn't given as a value, since it changes much with the k-points.", "By Löwdin's projections in the DFT code, Au's d orbitals hold 9.58 electrons, and dxy + dx²−y² − (dxz + dyz)/2 − dz² is 0.00, with z along the axis of Vzz. These counts move charge from anions to cations, so they compare only between sites with like neighbours, and to about 0.03 electron. A positive imbalance makes Vzz more positive, but uneven p orbitals, which aren't counted, often outweigh it.", "The gradient at Au is less sure than the known error says. Those of linear gold(I) were 11 to 38% too small, and those of square-planar gold(III) up to 1.9 mm/s off, most of all where the measured one is near zero.", "At La1, La2, La3 and Ag2, a coarser mesh of k-points may change the gradient by up to a quarter, or by 0.04 × 10²¹ V/m² where it is small."]}, "run_times": {"this_property": ["r²SCAN single point with electric field gradients (10 atoms, 1,350 k-points): 3.4 min on 4 vCPUs (Intel Xeon).", "r²SCAN single point with electric field gradients on a coarser k-mesh as a check (10 atoms, 676 k-points): 92 s on 4 vCPUs (Intel Xeon).", "r²SCAN single point (10 atoms, 324 k-points): 66 s on 4 vCPUs (Intel Xeon).", "Together these used 24 vCPU-minutes."]}}